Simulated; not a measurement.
{"formula": "C11H10N4O3", "space_group": "P-1", "property": "spin–orbit splittings at the band edges", "method": {"name": "r²SCAN with spin–orbit coupling", "program": "dft", "known_error": "In our tests on 11 semiconductors with no atom heavier than tellurium, r²SCAN's split-off energies were typically 5% under the measured ones (in Carrier and Wei, arXiv:cond-mat/0403409), while its gaps are usually too narrow, and its spin splittings have had only one test against measurement (Sakano et al., arXiv:1205.3005)."}, "notes": ["The bands, and so the gap, were made self-consistent with spin–orbit coupling, with no atom moved.", "The crystal has an inversion, which with time reversal keeps every level twofold, so no band's spins are split.", "Coordinates of k are in the reciprocal axes of the conventional cell.", "The remaining notes are on the crystal's structure and ground state.", "In a crystal of molecules, the gap in r²SCAN+rVV10 was typically 35 to 45% narrower than by G₀W₀ in our tests."], "structure": {"cell": {"a": 7.719, "b": 7.884, "c": 10.121, "alpha": 75.41, "beta": 76.74, "gamma": 61.11}, "sites": [["C", "2i", 0.0007, 0.4402, 0.1841], ["C", "2i", 0.0249, 0.4295, 0.7359], ["C", "2i", 0.0769, 0.803, 0.8699], ["C", "2i", 0.1101, 0.6647, 0.7772], ["C", "2i", 0.2425, 0.6384, 0.6556], ["C", "2i", 0.238, 0.8899, 0.3305], ["C", "2i", 0.2597, 0.5077, 0.5787], ["C", "2i", 0.3305, 0.1271, 0.3891], ["C", "2i", 0.3623, 0.9806, 0.3031], ["C", "2i", 0.4109, 0.7242, 0.1525], ["C", "2i", 0.4669, 0.1834, 0.8768], ["H", "2i", 0.0569, 0.6565, 0.2413], ["H", "2i", 0.1056, 0.4198, 0.0912], ["H", "2i", 0.1154, 0.9229, 0.4135], ["H", "2i", 0.1717, 0.9795, 0.9089], ["H", "2i", 0.1722, 0.298, 0.5584], ["H", "2i", 0.3209, 0.8561, 0.7719], ["H", "2i", 0.3301, 0.7186, 0.6203], ["H", "2i", 0.3551, 0.4795, 0.4819], ["H", "2i", 0.3477, 0.2111, 0.9621], ["H", "2i", 0.4325, 0.6189, 0.091], ["O", "2i", 0.064, 0.1646, 0.0356], ["O", "2i", 0.1852, 0.1584, 0.4851], ["O", "2i", 0.4419, 0.208, 0.3606], ["N", "2i", 0.1535, 0.4066, 0.6204], ["N", "2i", 0.2008, 0.8827, 0.8467], ["N", "2i", 0.2633, 0.7605, 0.2561], ["N", "2i", 0.4899, 0.0566, 0.8013]], "relaxed_in": "r²SCAN+rVV10", "starting_structure": "a measured one from the Crystallography Open Database"}, "values": {"r²SCAN_gap_without_the_coupling_eV": 2.6, "r²SCAN_gap_with_the_coupling_eV": 2.6, "valence_top_at": "near k = (0.25, 0.17, 0.5)", "conduction_bottom_at": "near k = (−0.17, 0.37, 0.12)", "valence_spin_splitting_meV": 0, "valence_spin_splitting_coefficient_α_eV_Å": 0, "conduction_spin_splitting_meV": 0, "conduction_spin_splitting_coefficient_α_eV_Å": 0}, "ground_state": {"method": "r²SCAN+rVV10", "program": "dft", "energy_above_hull_meV_per_atom": 219, "magnetic_order": "none"}, "notes_on_the_results": {"notes": ["Without the coupling, neither edge is a threefold level that lies clear of the other bands, so no split-off energy is given.", "The remaining notes are on the crystal's structure and ground state.", "Its volume ends 5% smaller than in the measured structure from which it began. The calculation leaves out thermal and zero-point expansion."]}, "run_times": {"this_property": ["r²SCAN single point, 2 runs (56 atoms): 7 s (18 k-points) and 21 s (80 k-points) on 16 vCPUs (Intel Xeon).", "r²SCAN single point with band energies, 3 runs (56 atoms, 18 k-points): from 16 s (bands at 15 k-points) to 37 s (bands at 91 k-points) on 16 vCPUs (Intel Xeon), summing to 71 s.", "r²SCAN+SOC single point with band energies (56 atoms, 18 k-points, with a search for the band edges over many further k-points): 60 s on 16 vCPUs (Intel Xeon).", "Together these used 42 vCPU-minutes."]}}